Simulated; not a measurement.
{"formula": "AgCdInS3", "space_group": "Cm", "property": "Seebeck coefficient against doping and temperature", "of": {"carriers": "electrons"}, "method": {"name": "Boltzmann equation at a constant relaxation time, on r²SCAN's bands with spin–orbit coupling and without rVV10", "program": "The DFT code and BoltzTraP2 26.3.1", "known_error": "In our tests on 18 doped crystals with gaps under 1 eV in r²SCAN, it missed 76 measured coefficients by 24 μV/K in the median, and nine in ten by under 100."}, "notes": ["BoltzTraP2 interpolated the bands from 489 k-points that symmetry leaves distinct, and misses further points near the edges by about 1 meV.", "Each mass is that of one parabolic band with as many electrons and the same conductivity or Seebeck coefficient. Those are of the electrons alone, and count the undoped crystal's own among them.", "The values without an axis are for grains of all orientations side by side. In so low a symmetry the axes are the conductivity's principal ones, which are found anew at each doping and temperature.", "While one sign of carrier conducts, the coefficient depends on how the relaxation time changes with energy, and not on its length. The second set of values has scattering in proportion to the density of states, which in doped crystals missed measurements by more, nearly always falling short, and sometimes had the wrong sign.", "The highest power factor is sought among the dopings of 10¹⁷ to 10²¹ per cm³ that give the coefficient the carriers' own sign, and leave the Fermi level within 0.5 eV of the gap.", "Doping only moves the Fermi level in the static crystal's bands, which is crude at 10²¹ per cm³. Phonon drag and polarons are left out, and whether the crystal can be so doped or so heated isn't calculated.", "The remaining notes are on the crystal's structure and ground state.", "r²SCAN+rVV10 puts Cu's and Ag's filled d levels too high, so such a compound's gap is typically 0.6 to 1.1 eV too narrow, and can close."], "caution": "Some of these results are doubtful; see the notes after them.", "values": {"net_doping_per_cm3": [1e+18, 1e+19, 1e+20, 1e+21], "seebeck_coefficient_microvolt_per_K": {"300 K": [-244, -90, -27, null], "600 K": [-334, -159, -53, null], "900 K": [-270, -207, -79, null]}, "seebeck_coefficient_with_scattering_by_density_of_states_microvolt_per_K": {"300 K": [-190, -50, -5, null], "600 K": [-275, -102, -13, null], "900 K": [-279, -144, -24, null]}, "seebeck_coefficient_by_axis_microvolt_per_K": {"best conducting": {"300 K": [-243, -89, -27, null], "600 K": [-330, -158, -54, null], "900 K": [-180, -204, -81, null]}, "second": {"300 K": [-244, -90, -27, null], "600 K": [-337, -160, -53, null], "900 K": [-317, -210, -79, null]}, "third": {"300 K": [-244, -90, -26, null], "600 K": [-336, -159, -52, null], "900 K": [-346, -209, -77, null]}}, "conductivity_over_relaxation_time_1e18_per_ohm_m_s": {"300 K": [0.19, 1.7, 11, null], "600 K": [0.17, 1.5, 11, null], "900 K": [0.28, 1.4, 10, null]}, "conductivity_over_relaxation_time_by_axis_1e18_per_ohm_m_s": {"best conducting": {"300 K": [0.21, 1.8, 12, null], "600 K": [0.18, 1.7, 12, null], "900 K": [0.34, 1.6, 11, null]}, "second": {"300 K": [0.18, 1.6, 11, null], "600 K": [0.16, 1.5, 10, null], "900 K": [0.26, 1.4, 10, null]}, "third": {"300 K": [0.18, 1.6, 10, null], "600 K": [0.16, 1.5, 10, null], "900 K": [0.25, 1.3, 9.8, null]}}, "undoped_seebeck_coefficient_microvolt_per_K": {"600 K": -322, "900 K": -218}, "undoped_seebeck_coefficient_with_scattering_by_density_of_states_microvolt_per_K": {"600 K": -472, "900 K": -311}, "undoped_seebeck_coefficient_by_axis_microvolt_per_K": {"best conducting": {"600 K": -119, "900 K": -62}, "second": {"600 K": -438, "900 K": -311}, "third": {"600 K": -533, "900 K": -377}}, "undoped_conductivity_over_relaxation_time_1e18_per_ohm_m_s": {"600 K": 0.018, "900 K": 0.21}, "undoped_conductivity_over_relaxation_time_by_axis_1e18_per_ohm_m_s": {"best conducting": {"600 K": 0.024, "900 K": 0.28}, "second": {"600 K": 0.016, "900 K": 0.18}, "third": {"600 K": 0.015, "900 K": 0.17}}, "undoped_carriers_of_each_sign_per_cm3": {"600 K": 9.3e+16, "900 K": 1.2e+18}, "fermi_level_above_the_conduction_band_bottom_eV": {"300 K": [0.0, 0.11, 0.41, null], "600 K": [-0.07, 0.08, 0.4, null], "900 K": [-0.12, 0.04, 0.38, null]}, "conductivity_mass_in_electron_masses": {"300 K": [0.15, 0.17, 0.26, null], "600 K": [0.17, 0.18, 0.26, null], "900 K": [0.19, 0.2, 0.27, null]}, "seebeck_mass_in_electron_masses": {"300 K": [0.14, 0.15, 0.19, null], "600 K": [0.15, 0.15, 0.19, null], "900 K": [0.16, 0.16, 0.2, null]}, "highest_power_factor_over_relaxation_time_1e10_W_per_m_K2_s": {"300 K": 1.4, "600 K": 3.9, "900 K": 7.2}, "doping_at_that_power_factor_per_cm3": {"300 K": 5e+18, "600 K": 2e+19, "900 K": 3e+19}, "seebeck_coefficient_at_that_power_factor_microvolt_per_K": {"300 K": -132, "600 K": -132, "900 K": -131}, "gap_of_these_bands_eV": 0.6}, "structure": {"cell": {"a": 13.647, "b": 4.076, "c": 5.87, "beta": 115.59}, "sites": [["Ag", "2a", 0, 0, 0], ["Cd", "2a", 0.3358, 0, 0.3373], ["In", "2a", 0.6627, 0, 0.6511], ["S", "2a", 0.167, 0, 0.9073], ["S", "2a", 0.5004, 0, 0.2547], ["S", "2a", 0.829, 0, 0.5848]], "relaxed_in": "r²SCAN+rVV10", "starting_structure": "a calculated one, made by putting other elements into a structure from the Materials Project or the Crystallography Open Database and relaxing it with the learned potential PET-OMat"}, "ground_state": {"method": "r²SCAN+rVV10", "program": "dft", "energy_above_hull_meV_per_atom": 20, "magnetic_order": "none"}, "notes_on_the_results": {"notes": ["The undoped crystal's own electrons and holes change the coefficient by 10 μV/K or more up to 10¹⁸ per cm³ at 900 K, and the second set's often at heavier doping and lower temperature too. Those values hang on the gap, and on giving electrons and holes the same relaxation time. r²SCAN usually makes a gap too narrow. HSE06 gives these bands a gap of 1.25 eV.", "The bands have a gap of 0.60 eV, against a gap of 0.61 eV without spin–orbit coupling.", "Within 0.3 eV of their bottom, the conduction bands have minima at Γ (one valley).", "The undoped values hang on the gap, and the coefficient above all on the assumption that electrons and holes have the same relaxation time. At 600 K they hold only for a perfect crystal, since a real one's defects can outnumber so few carriers. At 300 K the gap is too wide for the sums to give them.", "A null Seebeck coefficient at one doping is where the Fermi level would lie over 0.5 eV beyond the gap, which wasn't calculated."]}, "run_times": {"this_property": ["r²SCAN single point, 2 runs (6 atoms): 6 s (64 k-points) and 18 s (243 k-points) on 4 vCPUs (Intel Xeon).", "r²SCAN single point with band energies, 2 runs (6 atoms, 144 k-points): 10 s (bands at 10 k-points) and 29 s (bands at 283 k-points) on 4 vCPUs (Intel Xeon).", "r²SCAN+SOC single point with band energies, 4 runs (6 atoms, 135 k-points): from 16 s (bands at 70 k-points) to 44 s (bands at 157 k-points) on 16 vCPUs (AMD EPYC), summing to 1.8 min.", "BoltzTraP2, band interpolation and Boltzmann transport (6 atoms, 8 bands, 489 irreducible k-points): 22 s on 4 vCPUs (Intel Xeon).", "BoltzTraP2, band interpolation and search for valleys (6 atoms, 8 bands, 489 irreducible k-points): 19 s on 4 vCPUs (Intel Xeon).", "Together these used 36 vCPU-minutes."]}}